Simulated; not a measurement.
{"formula": "C", "crystal": "diamond", "space_group": "Fd-3m", "property": "how much a point defect lowers the lattice thermal conductivity", "of": {"defect": "Hf on C's site", "site": "8a (0.125, 0.125, 0.125)", "charge": 1, "unpaired_electrons": 1, "masses_amu": {"Hf": 178.5, "C": 12.0}, "1e20_per_cm3_as_percent_of_the_atoms": 0.056}, "method": {"programs": "VASP 6.6.1, with our own scripts for the relaxations and force constants", "steps": ["The defect's spin and starting structure were taken from a separate search of ours in VASP, among several structures. By that search's energies in r²SCAN, set against HSE06's band edges, this is its stable charge for Fermi levels from 0 to 0.73 eV above the valence-band top, in a gap of 5.3 eV.", "The aim was to relax it in r²SCAN in supercells of 64 and 216 sites, and in HSE06 and PBEsol in 64, in a uniform background charge, and to take its force constants from moving the nearby atoms by ±0.02 Å, for its scattering of phonons. The runs have a cutoff of 420 eV and one k-point, away from Γ, but for r²SCAN's relaxation in the small supercell, which has 4 symmetric ones."], "sites_in_the_supercells": {"small": 64, "large": 216}}, "no_result": "Its force constants in r²SCAN, in the small supercell, leave one distortion unstable, but relaxing along that gained under 1 meV. So either its well is too flat for these force constants to resolve, or the single k-point has softened it, and no harmonic scattering rates can be given.", "structure": {"host": {"cell_in_Å": {"r²SCAN": {"a": 3.561}, "HSE06": {"a": 3.543}, "PBEsol": {"a": 3.555}}, "sites_in_r²SCAN": [["C", "8a", 0.125, 0.125, 0.125]], "origin_choice": 2, "starting_structure": "a measured one from the Crystallography Open Database"}}, "notes": ["VASP prints its BRMIX warning once in a charged cell's first, rough run, since that starts from neutral atoms' density. That one is harmless."], "run_times": ["r²SCAN relaxation in VASP, 2 runs (64 atoms): 409 to 606 s each on 32 vCPUs (AMD EPYC, Intel Xeon).", "r²SCAN relaxation in VASP, 2 runs (64 atoms): 42 to 45 s each on 16 vCPUs (Intel Xeon).", "r²SCAN force constants in VASP, 2 runs (64 atoms): 1,287 to 5,490 s each on 16 vCPUs (AMD EPYC).", "the change in the force constants, and the supercell's stability, 2 runs: 2 s each on 4 vCPUs (Intel Xeon)."]}